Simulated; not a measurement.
{"formula": "Mo2N", "space_group": "I4_1/amd", "property": "relaxed structure and ground state", "method": {"name": "rev-vdW-DF2", "program": "VASP 6.6.1", "in_general": "The crystal is relaxed with density functional theory in VASP, a plane-wave PAW code, using rev-vdW-DF2, a nonlocal van der Waals functional, with spin. DFT starts from a learned potential's guess (PET-MAD or PET-OMat) where that lies near the starting structure, and from the starting structure too where the guess goes far. A few collinear magnetic orders are tried wherever a moment survives, and the relaxation keeps the starting symmetry unless such an order lowers it. All this is at 0 K, for perfectly ordered crystals, without zero-point energy, spin–orbit coupling or a Hubbard U. VASP gives the energies, forces and stresses, and our own optimiser moves the atoms and the cell, with the stress corrected for the finite cutoff."}, "structure": {"origin_choice": 2, "cell": {"a": 4.242, "c": 7.98}, "sites": [["Mo", "8e", 0, 0.25, 0.1372], ["N", "4a", 0, 0.75, 0.125]], "relaxed_in": "rev-vdW-DF2", "starting_structure": "a measured one from the Crystallography Open Database", "before_relaxation": {"space_group": "I4_1/amd", "origin_choice": 2, "cell": {"a": 4.2, "c": 8}, "sites": [["Mo", "8e", 0, 0.25, 0.133], ["N", "4a", 0, 0.75, 0.125]]}}, "values": {"volume_Å3_per_atom": 11.97, "density_g_per_cm3": 9.52, "formation_energy_eV_per_atom": -0.39, "band_gap_eV": 0.0, "magnetic_order": "none"}, "measured": ["Measured at an unlisted temperature: a = 4.200 Å and c = 8.000 Å (Monatshefte für Chemie 101, 127, 1970; COD 1541975). The relaxed volume is 1.8% larger. In the measured cell, the relaxed fractional coordinates put every atom within 0.04 Å of its measured place."], "notes_on_the_results": {"notes": ["Relaxed Mo₂N: space group I4_1/amd, 6 atoms in the primitive cell, 11.97 Å³ per atom, 9.52 g/cm³", "Neighbours: Mo has 3 N (1 at 2.09 and 2 at 2.12 Å) and 12 Mo at 2.78 to 3.05 Å. N has 6 Mo (2 at 2.09 and 4 at 2.12 Å) [NMo₆ octahedron].", "Formation energy: −0.390 eV per atom, from bcc Mo (space group Im-3m) and N₂ molecules.", "Magnetism: no moments. No lower state came from starting with parallel or opposed spins.", "Band gap (rev-vdW-DF2): none, so it is a metal. The density of states at the Fermi level, averaged over about 0.1 eV, is 0.75 per eV per atom."]}, "run_times": {"this_calculation": ["VASP, rev-vdW-DF2 single point, 12 runs: from 23 s (6 atoms, 75 k-points, spin-polarised, light settings) to 3.0 min (12 atoms, 216 k-points, spin-polarised, light settings) on 16 vCPUs, summing to 14 min.", "The learned potential PET-OMat, finite-difference Hessian to precondition DFT's relaxation, 2 runs (6 atoms): 9 to 12 s each on 4 vCPUs (AMD EPYC).", "VASP, rev-vdW-DF2 relaxation, 2 runs (6 atoms): 1.7 min (245 k-points, 5 steps) and 4.5 min (800 k-points, 4 steps) on 16 vCPUs.", "VASP, rev-vdW-DF2 single point with band energies (6 atoms, 600 k-points, bands at 153 k-points): 66 s on 16 vCPUs (AMD EPYC).", "Together these used 5.5 vCPU-hours."]}}